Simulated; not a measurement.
{"formula": "RaUS3", "space_group": "Pnma", "property": "electric field gradients and quadrupole couplings", "method": {"name": "r²SCAN+rVV10", "program": "dft", "known_error": "In our tests on 74 crystals, none a known magnet or with a U, 83 quadrupole couplings lay typically 10% from the measured ones, but small ones can be far off, and in four salts with nearly degenerate d orbitals Fe's Mössbauer splittings were mostly 1.6 to 3 times too large."}, "notes": ["The gradients are for atoms at rest. Vzz is the tensor's principal value of largest size. A coupling is the size of eQVzz/h, for the isotope's tabulated quadrupole moment Q (Stone, IAEA, INDC(NDS)-0833, 2021). A site's number counts its element's sites in the structure's order.", "Spin–orbit coupling is left out, which can move the gradients at and beside U. In our tests it moved some heavy elements' by next to nothing, and Bi's in Bi₂Se₃ by over half.", "We haven't compared a gradient at Ra with measurement, so the known error doesn't cover it.", "The gradients are those of the magnetic state, whose order, uneven filling of the orbitals or slight distortion can give a site a gradient or an asymmetry that the structure's symmetry forbids. Where it makes a site's atoms differ, the largest is given. An NQR line leaves out the hyperfine field of that order, which would split it.", "The remaining notes are on the crystal's structure and ground state.", "Nearly all the compounds of Ra from which the hull is built are copies of like elements' compounds, so a missing competing phase is likelier than usual.", "A partly filled 5f shell has several states in r²SCAN, and a calculation can end in one that is up to 0.1 eV per atom above the lowest, with another gap and another ranking of the magnetic orders.", "The ground state's moments on uranium are the spins alone, without the orbital moments that spin–orbit coupling brings. The real moments on uranium, and their order, may be quite different, or they may vanish.", "r²SCAN puts the filled 5f levels of uranium too high and the empty ones too low, so the real gap may be much wider than r²SCAN's.", "The ground state's two gaps alone don't show whether spin–orbit coupling has inverted the bands.", "With spin–orbit coupling a gap in r²SCAN+rVV10 is usually too narrow, unless the bands are inverted, so it needn't be nearer the real one than the gap without.", "r²SCAN+rVV10 can choose the wrong magnetic order, or give one to a crystal that really has none."], "caution": "Some of these results are doubtful; see the notes after them.", "structure": {"cell": {"a": 7.517, "b": 10.49, "c": 7.338}, "sites": [["Ra", "4c", 0.0482, 0.25, 0.4885], ["U", "4a", 0, 0, 0], ["S", "4c", 0.4881, 0.25, 0.5723], ["S", "8d", 0.2059, 0.5374, 0.7106]], "relaxed_in": "r²SCAN+rVV10", "starting_structure": "a guess, made by putting other elements into another crystal's structure, with its cell estimated from like compounds, by learned potentials and a fit to DFT's volumes"}, "values": {"sites": {"Ra": {"Vzz_1e21_V_per_m2": -8.4, "asymmetry": 0.85}, "U": {"Vzz_1e21_V_per_m2": null}, "S1": {"Vzz_1e21_V_per_m2": -1.15, "asymmetry": 0.9, "Vzz_axis": "along b (towards a neighbouring U)", "isotope": "33S", "quadrupole_coupling_size_MHz": 1.94, "highest_NQR_line_MHz": 1.09}, "S2": {"Vzz_1e21_V_per_m2": 1.6, "asymmetry": 0.6, "Vzz_axis": "at 84° to its shortest bond (to U)", "isotope": "33S", "quadrupole_coupling_size_MHz": 2.68, "highest_NQR_line_MHz": 1.42}}}, "ground_state": {"method": "r²SCAN+rVV10", "program": "dft", "energy_above_hull_meV_per_atom": 0, "magnetic_order": "ferromagnetic"}, "notes_on_the_results": {"notes": ["In 10²¹ V/m², Vzz comes out as −4.59 (asymmetry 0.48) at U. That isn't given as a value, since the f shell may be partly filled, and this calculation can't be relied on for which of its orbitals are filled.", "By Löwdin's projections, S1's p orbital along the axis of Vzz holds 1.49 electrons, and the two across it 1.57 each on average; S2's p orbital along the axis of Vzz holds 1.56 electrons, and the two across it 1.53 each on average. These counts move charge from anions to cations, so they compare only between sites with like neighbours, and to about 0.03 electron. In our tests an imbalance of under 0.2 electron followed the gradient poorly.", "Where the asymmetry is near 1, Vzz's sign and axis say little."]}, "run_times": {"this_property": ["r²SCAN+rVV10 single point with electric field gradients (20 atoms, 72 k-points, spin-polarised): 13 min on 16 vCPUs (Intel Xeon).", "r²SCAN+rVV10 single point (20 atoms, 72 k-points, spin-polarised): 11 min on 16 vCPUs (Intel Xeon).", "Together these used 6.4 vCPU-hours."]}}